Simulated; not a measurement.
{"formula": "Zr3WN6", "space_group": "Cmc2_1", "property": "Seebeck coefficient against doping and temperature", "of": {"carriers": "electrons"}, "method": {"name": "Boltzmann equation at a constant relaxation time, on HSE06's bands with spin–orbit coupling, as our own script fitted them to its levels and r²SCAN's", "program": "The DFT code and BoltzTraP2 26.3.1", "known_error": "In our only tests with gaps over 1 eV in r²SCAN, on three oxides and TiCoSb, whose gaps reach 2.2 eV, it fell short of all 14 measured coefficients, typically by a third."}, "notes": ["BoltzTraP2 interpolated the bands from 252 k-points that symmetry leaves distinct, and misses further points near the edges by about 1 meV.", "Each mass is that of one parabolic band with as many electrons and the same conductivity or Seebeck coefficient.", "The values without an axis are for grains of all orientations side by side.", "While one sign of carrier conducts, the coefficient depends on how the relaxation time changes with energy, and not on its length. The second set of values has scattering in proportion to the density of states, which in doped crystals missed measurements by more, nearly always falling short, and sometimes had the wrong sign.", "The highest power factor is sought among the dopings of 10¹⁷ to 10²¹ per cm³ that give the coefficient the carriers' own sign, and leave the Fermi level within 0.5 eV of the gap.", "Doping only moves the Fermi level in the static crystal's bands, which is crude at 10²¹ per cm³. Phonon drag and polarons are left out, and whether the crystal can be so doped or so heated isn't calculated.", "The remaining notes are on the crystal's structure and ground state.", "The gap in r²SCAN is typically 20 to 30% too narrow, by our tests."], "structure": {"cell": {"a": 8.592, "b": 10.934, "c": 5.321}, "sites": [["Zr", "4a", 0, 0.0951, 0], ["Zr", "8b", 0.1953, 0.4041, 0.0538], ["W", "4a", 0, 0.299, 0.5816], ["N", "4a", 0, 0.2875, 0.2274], ["N", "4a", 0, 0.4568, 0.7186], ["N", "8b", 0.1616, 0.019, 0.2777], ["N", "8b", 0.1631, 0.2299, 0.7531]], "relaxed_in": "r²SCAN", "starting_structure": "a calculated one from the Alexandria database"}, "values": {"net_doping_per_cm3": [1e+18, 1e+19, 1e+20, 1e+21], "seebeck_coefficient_microvolt_per_K": {"300 K": [-558, -361, -177, -61], "600 K": [-659, -462, -269, -109], "900 K": [-717, -519, -323, -144]}, "seebeck_coefficient_with_scattering_by_density_of_states_microvolt_per_K": {"300 K": [-498, -302, -124, -17], "600 K": [-590, -392, -200, -45], "900 K": [-646, -448, -252, -79]}, "seebeck_coefficient_by_axis_microvolt_per_K": {"a": {"300 K": [-560, -364, -180, -64], "600 K": [-664, -466, -274, -112], "900 K": [-719, -521, -325, -142]}, "b": {"300 K": [-554, -357, -172, -54], "600 K": [-647, -449, -256, -92], "900 K": [-697, -499, -303, -119]}, "c": {"300 K": [-557, -360, -176, -60], "600 K": [-660, -462, -269, -112], "900 K": [-722, -524, -328, -153]}}, "conductivity_over_relaxation_time_1e18_per_ohm_m_s": {"300 K": [0.028, 0.28, 2.7, 22], "600 K": [0.025, 0.25, 2.4, 20], "900 K": [0.021, 0.21, 2.0, 17]}, "conductivity_over_relaxation_time_by_axis_1e18_per_ohm_m_s": {"a": {"300 K": [0.032, 0.32, 3.1, 27], "600 K": [0.029, 0.29, 2.8, 24], "900 K": [0.025, 0.25, 2.4, 21]}, "b": {"300 K": [0.014, 0.14, 1.4, 9.9], "600 K": [0.012, 0.12, 1.1, 8.6], "900 K": [0.0093, 0.093, 0.9, 7.0]}, "c": {"300 K": [0.038, 0.38, 3.7, 30], "600 K": [0.033, 0.33, 3.3, 27], "900 K": [0.028, 0.28, 2.8, 24]}}, "fermi_level_above_the_conduction_band_bottom_eV": {"300 K": [-0.1, -0.04, 0.03, 0.18], "600 K": [-0.27, -0.15, -0.02, 0.16], "900 K": [-0.46, -0.28, -0.1, 0.12]}, "conductivity_mass_in_electron_masses": {"300 K": [1.0, 1.0, 1.0, 1.3], "600 K": [1.1, 1.1, 1.2, 1.4], "900 K": [1.4, 1.4, 1.4, 1.6]}, "seebeck_mass_in_electron_masses": {"300 K": [1.6, 1.7, 1.7, 2.1], "600 K": [1.8, 1.8, 1.8, 2.0], "900 K": [1.9, 1.9, 1.9, 1.9]}, "highest_power_factor_over_relaxation_time_1e10_W_per_m_K2_s": {"300 K": 9.1, "600 K": 25, "900 K": 37}, "doping_at_that_power_factor_per_cm3": {"300 K": 2e+20, "600 K": 6e+20, "900 K": 7e+20}, "seebeck_coefficient_at_that_power_factor_microvolt_per_K": {"300 K": -124, "600 K": -141, "900 K": -166}, "gap_of_these_bands_eV": 2.59}, "ground_state": {"method": "r²SCAN", "program": "dft", "energy_above_hull_meV_per_atom": 0, "magnetic_order": "none"}, "notes_on_the_results": {"notes": ["The bands are r²SCAN's, corrected by a fit to HSE06's own levels at 38 k-points. Near the edges the fit misses a point that is left out of it by about 3 meV, on average.", "The bands have a gap of 2.59 eV, against a gap of 1.97 eV in r²SCAN with spin–orbit coupling.", "Within 0.3 eV of their bottom, the conduction bands have minima at a point near k = (0, 0, 0.31) (2 valleys). Here k is in the reciprocal axes of the conventional cell. Valleys with a barrier of under 15 meV between them count as one."]}, "run_times": {"this_property": ["r²SCAN+SOC single point with band energies, 8 runs (20 atoms, 48 k-points): from 15 s (bands at 8 k-points) to 80 s (bands at 62 k-points) on 16 vCPUs (AMD EPYC), summing to 5.4 min.", "Gaussian-process model of a hybrid's correction to the bands, 3 runs: 2 to 3 s each on 4 vCPUs (AMD EPYC), summing to 7 s.", "HSE06+SOC single point with band energies, 3 runs (20 atoms, 16 k-points, light settings): from 3.4 min (bands at 9 k-points) to 4.0 min (bands at 12 k-points) on 16 vCPUs (AMD EPYC), summing to 11 min.", "BoltzTraP2, band interpolation and Boltzmann transport (20 atoms, 26 bands, 252 irreducible k-points): 7 s on 4 vCPUs (AMD EPYC).", "BoltzTraP2, band interpolation and search for valleys (20 atoms, 26 bands, 252 irreducible k-points): 3 s on 4 vCPUs (AMD EPYC).", "Together these used 4.3 vCPU-hours."]}}